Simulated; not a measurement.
{"formula": "BiSF", "space_group": "P6_3mc", "property": "relaxed structure and formation energy", "method": {"name": "r²SCAN", "program": "dft", "known_error": "On oxides and halides in our tests, it missed measured formation enthalpies by 0.07 eV per atom and volumes by 1% on average. Its competing phases and elements may have used any of our builds. Put on one zero, their energies agreed within 0.13 meV per atom in nine of ten, but about one magnetic run in fifty ended in another state."}, "notes": ["A learned potential took the relaxation's first steps, and DFT finished it. No distortion of lower symmetry was looked for, except any that an order of spins or orbitals brings, so the crystal may be unstable against one.", "The values with spin–orbit coupling rest on a further run, with no atom moved. All the others leave it out. In our tests on four compounds of Pb, formation energies lay 0.12 eV per atom below measured enthalpies on average without the coupling, and 0.03 below with it.", "The hull is built from a list of measured and predicted phases of these elements, in the same method. Most of those were relaxed by a learned potential and then loosely by DFT, which in a few left the potential's cell as it was.", "Without spin–orbit coupling, which lowers free atoms of Tl, Pb, Bi and Po, the cohesive energy is too high.", "The formation energy is relative to rhombohedral Bi, orthorhombic S₈ and F₂ molecules.", "Our list of phases has no other structure of this formula, so none was compared.", "Without spin–orbit coupling, the gap in r²SCAN of a compound of Pb, Bi or Po can be far wider than the real one, as it is in PbTe and Bi₂Te₃.", "With spin–orbit coupling a gap in r²SCAN is usually too narrow, so it needn't be nearer the real one than the gap without."], "values": {"formation_energy_eV_per_atom": -1.338, "energy_above_hull_meV_per_atom": 61, "cohesive_energy_eV_per_atom": 3.38, "band_gap_eV": 1.96, "gap_is_direct": false, "least_direct_gap_eV": 2.26, "density_g_per_cm3": 6.61, "volume_Å3_per_atom": 21.77, "magnetic_order": "none", "formation_energy_with_spin_orbit_eV_per_atom": -1.204, "band_gap_with_spin_orbit_eV": 1.38, "least_direct_gap_with_spin_orbit_eV": 1.55, "dimensions_of_bonding": 3, "is_polar": true, "nearest_neighbours_Å": {"Bi–F": 2.46, "Bi–S": 2.75}, "neighbours": {"Bi": "3 F at 2.46 Å and 4 S (3 at 2.75 and 1 at 3.16 Å)", "S": "4 Bi (3 at 2.75 and 1 at 3.16 Å)", "F": "3 Bi at 2.46 Å"}, "lowest_mixture_of_other_formulas": [{"formula": "Bi2S3", "space_group": "Pnma", "share_of_atoms": 0.556, "formation_energy_eV_per_atom": -0.427, "structure_is_from": "the Materials Project"}, {"formula": "BiF3", "space_group": "Pnma", "share_of_atoms": 0.444, "formation_energy_eV_per_atom": -2.612, "structure_is_from": "the Materials Project"}], "energy_above_that_mixture_meV_per_atom": 61}, "structure": {"cell": {"a": 4.043, "c": 9.226}, "sites": [["Bi", "2b", "1/3", "2/3", 0], ["S", "2b", "1/3", "2/3", 0.3425], ["F", "2a", 0, 0, 0.0847]], "relaxed_in": "r²SCAN", "before_relaxation": {"source": "a calculated one from the Open Quantum Materials Database", "space_group": "P6_3mc", "cell": {"a": 4.041, "c": 9.142}, "sites": [["Bi", "2b", "1/3", "2/3", 0], ["S", "2b", "1/3", "2/3", 0.3401], ["F", "2a", 0, 0, 0.0892]]}}, "notes_on_the_results": {"notes": ["Through its 4 S and 3 F, Bi shares edges with 6 Bi, and corners with 6 Bi.", "The strongest bonds, judged by their lengths, form a three-dimensional network, which would be layers without the Bi–S bonds of 3.16 Å or more.", "No moments survive from a start with parallel spins.", "The band gap is indirect, from a point near k = (0.11, 0.11, 0) to Γ. The least direct gap lies at a point near k = (0.23, 0, 0). Here k is in the reciprocal axes of the conventional cell."]}, "run_times": {"relaxation_and_ground_state": ["The learned potential PET-MAD, first guess at the structure, which DFT may not use (6 atoms): 10 s on 4 vCPUs (Intel Xeon).", "r²SCAN single point, 2 runs (6 atoms): 6 s (75 k-points) and 8 s (108 k-points, spin-polarised) on 4 vCPUs (AMD EPYC).", "r²SCAN relaxation, 2 runs (6 atoms): 11 s (324 k-points, 5 steps) and 12 s (108 k-points, 6 steps) on 4 vCPUs (AMD EPYC).", "r²SCAN single point with band energies, 3 runs (6 atoms, 108 k-points): from 7 s (bands at 10 k-points) to 10 s (bands at 62 k-points) on 4 vCPUs (AMD EPYC), summing to 25 s.", "r²SCAN+SOC single point with band energies (6 atoms, 75 k-points, bands at 10 k-points): 10 s on 4 vCPUs (AMD EPYC).", "r²SCAN+SOC single point with band energies (6 atoms, 75 k-points, with a search for the band edges over many further k-points): 10 s on 16 vCPUs (AMD EPYC).", "Together these used 8.1 vCPU-minutes."]}}